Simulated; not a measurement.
{"title": "HF adding across the Si–N back bond (to *NH) of (*N)₂(*NH)Si(CH₃), on β-Si₃N₄(0001) with 6.0 NH₂ and 6.0 NH per nm²", "sort": "addition across a back bond", "process": "chemical etching, by neutral molecules or atoms in a vacuum, with no ions, light or solvent", "equation": "(*N)₂(*NH)Si(CH₃) + HF(g) → (*N)₂SiF(CH₃)···*NH₂", "notation": "A star marks an atom that is bound to the rest of the solid, a dot a dangling bond, and (g) one molecule or atom in the gas.", "surface": "β-Si₃N₄(0001) with 6.0 NH₂ and 6.0 NH per nm². On the reacting Si atom, CH₃ took the place of NH₂.", "molecules": ["HF, hydrogen fluoride"], "series": [{"series": "A molecule breaks one of a surface atom's bonds (the proton's relay: none; the surface: β-Si₃N₄(0001) with 6.0 NH₂ and 6.0 NH per nm²; the site: 1; the bond: to *NH (a back bond); the atom's end groups: (CH₃); the atom's bonds to the solid: 3)", "what_changes": "the etchant", "here": "HF"}, {"series": "A molecule breaks one of a surface atom's bonds (the etchant: HF; the surface: β-Si₃N₄(0001) with 6.0 NH₂ and 6.0 NH per nm²; the site: 1; the bond: to *NH (a back bond); the atom's end groups: (CH₃); the atom's bonds to the solid: 3)", "what_changes": "the proton's relay", "here": "none"}, {"series": "A molecule breaks one of a surface atom's bonds (the etchant: HF; the proton's relay: none; the surface: β-Si₃N₄(0001) with 6.0 NH₂ and 6.0 NH per nm²; the site: 1; the bond: to *NH (a back bond); the atom's bonds to the solid: 3)", "what_changes": "the atom's end groups", "here": "(CH₃)"}, {"series": "A molecule breaks one of a surface atom's bonds (the etchant: HF; the proton's relay: none; the atom's end groups: (CH₃); the atom's bonds to the solid: 3; the kind of bond: one to the solid)", "what_changes": "the surface and its site", "here": "β-Si₃N₄(0001) with 6.0 NH₂ and 6.0 NH per nm²; site 1; (*N)₂(*NH)Si(CH₃); bond to *NH (a back bond)"}], "method": {"slab": "The slab was cut from the bulk crystal, with five atomic planes. Its lowest layers are held at the bulk's places, and their cut bonds are capped with H. Its top was annealed with the learned potential PET-MAD-S 1.6, and r²SCAN+rVV10 then chose among several forms. For this record DFT relaxed all but the 60 held atoms of the slab's 160 (Si₄₅CH₄₆N₆₈), in a periodic cell of 13.16 by 13.16 Å at 120° (1.50 nm²) that is 25 Å high. The cell's sides and the held atoms' places were set beforehand, with our DFT code, another plane-wave PAW code.", "dft": "Plane-wave PAW DFT in VASP 6.6.1, with a cutoff of 500 eV, the Γ point alone, Gaussian smearing of 0.01 eV and a dipole correction. Each gas is one molecule in a box, at the same cutoff. The PAW datasets are VASP's C_GW_new, F_GW_new, H_GW, N_GW_new and Si, whose projectors are applied in real space on slabs. Structures were converged on r²SCAN+rVV10's own forces, to 0.03 eV/Å unless a doubt says otherwise, by our optimiser, in which a learned potential only chooses the next point. A few later relaxations took BFGS steps instead. Each energy is then a single point from a fresh start, with its total moment held at a whole number. Where a closed shell on a slab had orbitals that polarise easily, or a narrow gap, a start with opposed moments was tried too, and a triplet if that won, if the gap was narrow or, in r²SCAN+rVV10, if one atom had filled and empty levels close together. A molecule with a small gap was tried at other total moments. Other methods began from r²SCAN+rVV10's moments, and on a slab kept an open shell's total. The lowest state is given, and that search can miss a lower one. The values in HSE06-D3(BJ), rev-vdW-DF2 and RPBE are such single points on r²SCAN+rVV10's structures, and not those methods' own minima or saddles. RPBE has no dispersion term, so can put a state that dispersion binds, as it does a large adsorbed molecule, far too high. Short launches in RPBE start each run, seed its spins, and print the charges of r²SCAN+rVV10's orbitals, which they then hold still. Their energies and forces, of which VASP can warn, aren't used. HSE06's exact exchange is on VASP's coarser grid (PRECFOCK = Fast), which by an estimate puts about 1% of such cases off by 0.02 to 0.05 eV, or over 10% of a small value.", "search": "Paths were searched with the potential PET-MAD (PET-MAD-S 1.6, learned from r²SCAN without spin), with D3(BJ) added. From 1 choice of reacting atoms it relaxed 154 poses with the bonds half made, tried to climb from 4 of them to saddles, and drove the bonds from 16 other starts, and found 11 paths, repeats included. 5 of the lowest paths were then tried in DFT. The record gives one that runs downhill from the gas if there is one, and otherwise the lowest, preferring those without side reactions. Each saddle has a negative curvature in DFT, and was followed down on both sides. A lower path, or another reaction altogether, may exist. Any barrier between the gas and the path's start wasn't searched for in DFT. Beside those counts, a second search from 23 new starts, with another learned potential, offered DFT two further paths. The lowest product was also sought by a second search, from new starts. Adsorbed forms were then sought again, by 114 relaxations on PET-MAD, this time also keeping those in which a proton passes to a base. Some began on the nearby NH₂ groups, which was only tried for hydrogen halides. DFT relaxed none of the new forms.", "clusters": "A value “on a cluster” is the slab's in HSE06-D3(BJ), plus the named method's less HSE06-D3(BJ)'s on CH12FN3Si2, which is cut from each structure around the reacting atoms, with H on its 7 cut bonds. A gas is its own cluster. Those runs are PySCF's, all-electron and scalar-relativistic (X2C), with density fitting and no counterpoise correction. The functionals are in x2c-TZVPPall with added diffuse functions, and the VV10 and rVV10 terms are evaluated on densities that were converged without them. CCSD(T) is on restricted Hartree–Fock orbitals in x2c-TZVPPall, with a frozen core, and without the empty natural orbitals that MP2 and HSE06 hardly fill. MP2 adds those orbitals and the step to x2c-QZVPPall with diffuse functions, without extrapolating. Whatever the cluster leaves out, such as most of a molecule's binding by dispersion, stays the hybrid's. As a test of the cut, the change from r²SCAN+rVV10 to HSE06-D3(BJ) in the barrier differs by 0.02 eV between cluster and slab, or 1% of that value. In six steps of deposition, ωB97M-V's values on a cluster lay a mean 0.07 eV (6%) from its values on the whole slab in our DFT code, mostly binding more, and 0.19 eV (25%) for one adsorption.", "zero_point_terms": "They are harmonic, from the vibrations of 12 atoms at and around the reacting bonds, with all the others held. DFT's are from central differences of 0.03 Å, which soften the turning of an X–H, so that a free H₂'s or HF's reads up to about 200i cm⁻¹. "}, "known_errors": ["Where 17 saddles from the same search were set against experiments, mostly for small molecules on silicon and metals, r²SCAN+rVV10's energy from the gas was off by 0.38 eV on average (70% of their mean size), and too low in 16. Against seven measured activation energies of eliminations from silanes, halodisilanes and germanes in the gas, r²SCAN+rVV10 with zero-point terms was off by 0.18 eV on average (8%), and missed our mark on the changes between like reactions (0.28 eV off, or about 100% of their mean size). On those molecules ωB97M-V (7%) and CCSD(T) (5%) met our marks. The highest step of one atom's removal didn't predict the measured activation energies of eight whole etches of Si and SiO₂, and missed our mark. Three of those, all by halogens or their atoms, had a stage for which no path to a stable product was found, and the other five were off by 0.8 eV on average (about 80%). These checks, and any counts of repeated searches, are from calculations in our DFT code, another code. The quickest 26 of 28 steps that were searched afresh in both codes had the same sort of outcome, though in one a search found only a part of the path. Their r²SCAN+rVV10 barriers and other energies differed by a mean 0.018 eV (under 2%), and by at most 0.05 eV but for two reaction energies (0.13 and 0.28 eV), whose searches probably found different products. The other 2 weren't compared.", "In a random 44 steps with a whole barrier, a harder search from another seed moved that by a mean 0.04 eV (3%), and lowered no highest saddle by over 0.05 eV, but in two it found only a barrier 0.3 or 0.5 eV (5 or 48%) higher. Of eight with a partial or stray path, it lowered one by 1.05 eV (75% of those barriers' mean). Of 11 with no barrier, it gave a saddle in one. ", "Energies are electronic ones, extrapolated to no smearing, with no zero-point, thermal or entropy terms and no spin–orbit coupling. They hold for this slab and coverage, and the slab's size wasn't varied for this case.", "A lower adsorbed form may still lie nearby. "], "doubts": ["The crystal's own narrow channels run straight through the slab, to its held back.", "Some of these results are doubtful; see the notes after them."], "reacting_bonds": {"mechanism_searched": "The reacting Si atom gains F, and its N gains H. The learned potential found no product in which those two stay apart, so they may keep a dative bond (···).", "site_and_mechanism": "directly", "bonds_to_form": ["Si85–F161", "N99–H162"], "bonds_to_break": ["F161–H162"], "bonds_free_to_break_or_stay": ["Si85–N99"]}, "outcome": "One saddle was found on the path.", "values": [{"quantity": "barrier", "definition": "The energy of the saddle less that of the adsorbed complex. The path itself starts 0.88 eV above the latter, and no barrier between those two was calculated.", "eV": {"r²SCAN+rVV10": 1.39, "CCSD(T) on a cluster": 1.6, "HSE06-D3(BJ)": 1.53, "rev-vdW-DF2": 1.38, "RPBE": 1.71, "ωB97M-V on a cluster": 1.49}, "agreement": "The slab's 3 methods with dispersion span 0.15 eV, or 11% of r²SCAN+rVV10's value.", "zero_point_term_to_add_eV": {"r²SCAN+rVV10": 0.05}}, {"quantity": "saddle's energy from the gas", "definition": "The energy of the saddle less that of the reactants apart. It's negative where the saddle lies below the gas's level.", "eV": {"r²SCAN+rVV10": 0.61, "CCSD(T) on a cluster": 0.89, "HSE06-D3(BJ)": 0.81, "rev-vdW-DF2": 0.65, "RPBE": 1.27, "ωB97M-V on a cluster": 0.76}, "agreement": "The slab's 3 methods with dispersion agree on the sign, and span 0.20 eV, or 33% of r²SCAN+rVV10's value. RPBE, without dispersion, has the same sign as r²SCAN+rVV10.", "zero_point_term_to_add_eV": {"r²SCAN+rVV10": 0.11}}, {"quantity": "reverse barrier", "definition": "The energy of the saddle less that of the path's end.", "eV": {"r²SCAN+rVV10": 0.17, "CCSD(T) on a cluster": 0.24, "HSE06-D3(BJ)": 0.18, "rev-vdW-DF2": 0.15, "RPBE": 0.19, "ωB97M-V on a cluster": 0.19}, "agreement": "The slab's 3 methods with dispersion span 0.03 eV, or 18% of r²SCAN+rVV10's value.", "zero_point_term_to_add_eV": {"r²SCAN+rVV10": -0.03}}, {"quantity": "adsorption energy", "definition": "The energy of the adsorbed complex less that of the reactants apart. It's negative where the gas binds, before it reacts. Only places near the reacting sites were searched.", "eV": {"r²SCAN+rVV10": -0.79, "CCSD(T) on a cluster": -0.71, "HSE06-D3(BJ)": -0.72, "rev-vdW-DF2": -0.73, "RPBE": -0.44, "ωB97M-V on a cluster": -0.73}, "agreement": "The slab's 3 methods with dispersion agree on the sign, and span 0.07 eV, or 9% of r²SCAN+rVV10's value. RPBE, without dispersion, has the same sign as r²SCAN+rVV10.", "zero_point_term_to_add_eV": {"r²SCAN+rVV10": 0.05}}, {"quantity": "reaction energy", "definition": "The energy of the path's end less that of the reactants apart. It's negative where the step releases energy. The product is the minimum in which this path ends, and may not be the lowest.", "eV": {"r²SCAN+rVV10": 0.44, "CCSD(T) on a cluster": 0.64, "HSE06-D3(BJ)": 0.63, "rev-vdW-DF2": 0.5, "RPBE": 1.07, "ωB97M-V on a cluster": 0.57}, "agreement": "The slab's 3 methods with dispersion agree on the sign, and span 0.19 eV, or 43% of r²SCAN+rVV10's value. RPBE, without dispersion, has the same sign as r²SCAN+rVV10.", "zero_point_term_to_add_eV": {"r²SCAN+rVV10": 0.14}}, {"quantity": "reaction energy to the lowest product found", "definition": "The same equation's energy, to the lowest product found, which was built from another form of it by exchanging the places of unlike groups on one or two atoms, and relaxed by DFT. No path to that product was calculated. This case's series take this value. Its route or site: directly. In it Si85 is bonded to F161, N94, N79, C157 and N99; N99 is bonded to H132, H162, Si72 and Si85; F161 is bonded to Si85; H162 is bonded to N99.", "eV": {"r²SCAN+rVV10": 0.32, "HSE06-D3(BJ)": 0.51, "rev-vdW-DF2": 0.41, "RPBE": 0.91}, "agreement": "The slab's 3 methods with dispersion agree on the sign, and span 0.19 eV, or 59% of r²SCAN+rVV10's value. RPBE, without dispersion, has the same sign as r²SCAN+rVV10."}], "rate_constants": {"about": "log₁₀ of rates in s⁻¹ over one saddle at one site, by harmonic transition-state theory. Each takes its method's energies, and r²SCAN+rVV10's quantum vibrations of the atoms that the zero-point terms cover, with those under 50 cm⁻¹ raised to that. The spread is that of the methods with dispersion. It isn't the whole error, since tunnelling, other paths, anharmonic motion and the other atoms' entropy are left out. None is given where a barrier is too low for the theory, or from a molecule that the method binds by under 3kT. They haven't been checked against measurements, and aren't rates of growth or etching.", "tables": [{"of": "From the gas over the saddle. It's for a free site and an ideal gas at 1 Torr, and holds while adsorbed molecules mostly desorb again. None is given where they would mostly fill the site.", "rates": [{"celsius": 250, "log10_per_second": {"r²SCAN+rVV10": -4.3, "CCSD(T) on a cluster": -7.0, "HSE06-D3(BJ)": -6.3, "rev-vdW-DF2": -4.6, "RPBE": -10.6, "ωB97M-V on a cluster": -5.7}, "spread_in_decades": 2.7}, {"celsius": 600, "log10_per_second": {"r²SCAN+rVV10": -1.6, "CCSD(T) on a cluster": -3.2, "HSE06-D3(BJ)": -2.8, "rev-vdW-DF2": -1.8, "RPBE": -5.4, "ωB97M-V on a cluster": -2.5}, "spread_in_decades": 1.6}]}, {"of": "From the adsorbed complex over the saddle. The molecule can desorb instead, so this doesn't rank gases by how readily they react.", "rates": [{"celsius": 25, "log10_per_second": {"r²SCAN+rVV10": -12.2, "CCSD(T) on a cluster": -15.6, "HSE06-D3(BJ)": -14.6, "rev-vdW-DF2": -11.9, "RPBE": -17.5, "ωB97M-V on a cluster": -13.8}, "spread_in_decades": 3.7}, {"celsius": 250, "log10_per_second": {"r²SCAN+rVV10": -1.6, "CCSD(T) on a cluster": -3.6, "HSE06-D3(BJ)": -3.0, "rev-vdW-DF2": -1.5, "RPBE": -4.6, "ωB97M-V on a cluster": -2.5}, "spread_in_decades": 2.1}, {"celsius": 600, "log10_per_second": {"r²SCAN+rVV10": 4.0, "CCSD(T) on a cluster": 2.8, "HSE06-D3(BJ)": 3.2, "rev-vdW-DF2": 4.1, "RPBE": 2.2, "ωB97M-V on a cluster": 3.5}, "spread_in_decades": 1.3}]}, {"of": "Backwards from the path's end over the saddle.", "rates": [{"celsius": 25, "log10_per_second": {"r²SCAN+rVV10": 10.4, "CCSD(T) on a cluster": 9.1, "HSE06-D3(BJ)": 10.2, "rev-vdW-DF2": 10.8, "RPBE": 9.9, "ωB97M-V on a cluster": 10.0}, "spread_in_decades": 1.7}, {"celsius": 250, "log10_per_second": {"r²SCAN+rVV10": 11.6, "CCSD(T) on a cluster": 10.8, "HSE06-D3(BJ)": 11.4, "rev-vdW-DF2": 11.8, "RPBE": 11.3, "ωB97M-V on a cluster": 11.4}, "spread_in_decades": 1.0}, {"celsius": 600, "log10_per_second": {"r²SCAN+rVV10": 12.2, "CCSD(T) on a cluster": 11.8, "HSE06-D3(BJ)": 12.1, "rev-vdW-DF2": 12.3, "RPBE": 12.0, "ωB97M-V on a cluster": 12.1}, "spread_in_decades": 0.5}]}]}, "states": {"about": "All of these are r²SCAN+rVV10's, unless a key names another method. An atom's number is its place in the cell, and a bonded neighbour is any atom within about 1.3 times the sum of the covalent radii, which at a saddle can be a mere contact. Energies count from the surface before the step, with any arriving gas far away. An imaginary wavenumber is from DFT's curvature along a direction that the optimiser's model gave, so its size is roughly a lower limit. Stiff vibrations are the harmonic ones above 1300 cm⁻¹, of the atoms around the reacting bonds alone. A slab's gap and edges are those of the whole thin slab at its k-points, surface states and underside included, so they aren't the material's own. Where a molecule has no bound empty level, its LUMO is a state of its box. The dipole is the whole cell's, and is positive where its positive end is on top. Bader's charges are from VASP's smooth valence density, in basins that critic2 found, and in tests lay up to 0.23 e from those of our DFT code (about 6% of Si's, and 10% of H's). ", "in_order": [{"state": "the surface before the step", "is": "a minimum", "lengths_Å": {"Si85–N99": 1.71}, "stiff_vibrations_per_cm": [1435, 1448, 2999, 3079, 3115, 3384], "bonded_neighbours_Å": {"Si85": "N99 1.71, N94 1.74, N79 1.74, C157 1.87", "N99": "H132 1.02, Si72 1.71, Si85 1.71"}, "bader_charges_e": {"Si85": 3.02, "N99": -2.02}, "gap_eV": {"r²SCAN+rVV10": 3.74, "HSE06-D3(BJ)": 4.18}, "band_edges_from_the_vacuum_eV": {"r²SCAN+rVV10": {"highest_filled": -4.31, "lowest_empty": -0.57}, "HSE06-D3(BJ)": {"highest_filled": -4.92, "lowest_empty": -0.74}}, "dipole_e_Å": 0.7, "angles_deg": {"Si85–N99–Si72": 128}}, {"state": "the arriving gas", "is": "a molecule of HF", "lengths_Å": {"F161–H162": 0.92}, "stiff_vibrations_per_cm": [4055], "bonded_neighbours_Å": {"F161": "H162 0.92", "H162": "F161 0.92"}, "bader_charges_e": {"F161": -0.77, "H162": 0.77}, "homo_lumo_gap_eV": {"r²SCAN+rVV10": 9.72, "HSE06-D3(BJ)": 10.73}}, {"state": "the adsorbed complex", "is": "a minimum off the path, the lowest that was found with the gas whole, which may lie at another site", "energy_eV": -0.79, "lengths_Å": {"F161–H162": 1.04, "H162–N140": 1.44, "F161–H129": 2.04}, "stiff_vibrations_per_cm": [1434, 1449, 1976, 3002, 3083, 3114, 3315], "bonded_neighbours_Å": {"H129": "N105 1.01", "N140": "H144 1.02, H146 1.03, Si89 1.77", "F161": "H162 1.04", "H162": "F161 1.04"}, "bader_charges_e": {"H129": 0.48, "N140": -1.62, "F161": -0.82, "H162": 0.69, "sum over the atoms from the gas": -0.13}, "gap_eV": {"r²SCAN+rVV10": 4.03, "HSE06-D3(BJ)": 4.53}, "dipole_e_Å": 0.33}, {"state": "the path's start", "is": "a minimum", "energy_eV": 0.1, "lengths_Å": {"Si85–F161": 3.05, "N99–H162": 1.56, "F161–H162": 1.01, "Si85–N99": 1.77}}, {"state": "the saddle", "is": "a saddle", "energy_eV": 0.61, "lengths_Å": {"Si85–F161": 2.24, "N99–H162": 1.03, "F161–H162": 1.75, "Si85–N99": 1.83}, "angles_deg": {"H162–F161–Si85": 67, "N99–Si85–F161": 70, "F161–H162–N99": 114, "Si85–N99–H162": 100}, "imaginary_wavenumber_per_cm": 213, "stiff_vibrations_per_cm": [1438, 1444, 1566, 3008, 3068, 3085, 3153, 3249], "bonded_neighbours_Å": {"Si85": "N79 1.75, N94 1.79, N99 1.83, C157 1.87, F161 2.24", "N99": "H162 1.03, H132 1.04, Si72 1.80, Si85 1.83", "F161": "Si85 2.24", "H162": "N99 1.03"}, "bader_charges_e": {"Si85": 3.0, "N99": -1.85, "F161": -0.84, "H162": 0.54, "sum over the atoms from the gas": -0.3}, "gap_eV": {"r²SCAN+rVV10": 3.89, "HSE06-D3(BJ)": 4.38}, "dipole_e_Å": 0.51}, {"state": "the path's end", "is": "a minimum", "energy_eV": 0.44, "lengths_Å": {"Si85–F161": 1.79, "N99–H162": 1.04, "F161–H162": 2.09, "Si85–N99": 1.85}, "stiff_vibrations_per_cm": [1447, 1454, 1653, 2986, 3065, 3096, 3115, 3131], "bonded_neighbours_Å": {"Si85": "N79 1.78, N99 1.85, N94 1.88, F161 1.79, C157 1.90", "N99": "H132 1.03, H162 1.04, Si72 1.79, Si85 1.85", "F161": "Si85 1.79", "H162": "N99 1.04"}, "bader_charges_e": {"Si85": 3.05, "N99": -1.82, "F161": -0.88, "H162": 0.51, "sum over the atoms from the gas": -0.38}, "gap_eV": {"r²SCAN+rVV10": 3.77, "HSE06-D3(BJ)": 4.28}, "dipole_e_Å": 0.58}]}, "structures": {"about": "Positions in Å of the reacting groups and the atoms that hold them, with the vacuum along +z. The minima and saddles are r²SCAN+rVV10's. The slab is periodic in its plane, so two bonded atoms may be printed a cell apart.", "the path's start": "Si72 -1.15 2.37 11.59; N79 1.99 1.38 11.56; Si85 1.65 2.21 13.04; N94 2.20 3.84 13.10; N99 -0.12 2.26 13.02; H132 -0.46 2.96 13.69; C157 2.22 1.55 14.70; F161 -0.10 0.28 14.63; H162 -0.16 0.98 13.90", "the saddle": "Si72 -1.22 2.43 11.51; N79 1.92 1.35 11.59; Si85 1.51 2.08 13.13; N94 2.14 3.75 13.11; N99 -0.25 2.56 13.02; H132 -0.42 3.47 13.49; C157 2.15 1.53 14.80; F161 0.21 0.34 13.68; H162 -0.67 1.85 13.64", "the path's end": "Si72 -1.23 2.45 11.51; N79 1.92 1.35 11.60; Si85 1.40 1.95 13.19; N94 2.09 3.70 13.11; N99 -0.32 2.62 13.04; H132 -0.42 3.58 13.41; C157 2.20 1.59 14.87; F161 0.42 0.50 13.53; H162 -0.92 2.09 13.70"}, "notes_on_the_results": {"doubts": ["The path's start lies 0.88 eV above the adsorbed complex. No path up to it was converged, so a higher saddle may lie there."]}, "run_times": ["relaxations with the learned potential PET-MAD and D3(BJ) (160 atoms): 130 s on 8 vCPUs (AMD EPYC).", "search for the lowest product with the learned potential PET-MAD and D3(BJ), 2 runs (162 atoms): 546 to 848 s each on 16 vCPUs (AMD EPYC).", "search for the step's paths with the learned potential PET-MAD and D3(BJ) (162 atoms): 5,297 s on 16 vCPUs (AMD EPYC).", "starts for a second search with the learned potential PET-MAD and D3(BJ) (162 atoms): 436 s on 8 vCPUs (AMD EPYC).", "searches for saddles and their ends with a learned potential, and not DFT (162 atoms): 91 s on one shared H100.", "single points on a second search's paths with the learned potential PET-MAD and D3(BJ) (162 atoms): 237 s on 4 vCPUs (AMD EPYC).", "first guesses at the step's saddles with the learned potential PET-MAD and D3(BJ) (162 atoms): 560 s on 16 vCPUs (Intel Xeon).", "relaxations with a learned potential, and not DFT (162 atoms): 31 s on one shared H100.", "checks of the proposed structures with the learned potential PET-MAD and D3(BJ) (162 atoms): 37 s on 8 vCPUs (AMD EPYC).", "search for adsorbed complexes with the learned potential PET-MAD and D3(BJ) (162 atoms): 724 s on 16 vCPUs (Intel Xeon).", "single points of a molecule or a capped cluster in HSE06-D3(BJ), ωB97M-V, r²SCAN+rVV10, in a triple-zeta basis, in PySCF, 5 runs (2 to 19 atoms): 10 to 110 s each on 8 vCPUs (AMD EPYC).", "CCSD(T) of a molecule or a capped cluster in a triple-zeta basis, with MP2 in a quadruple-zeta one, in PySCF, 2 runs (2 to 17 atoms): 10 to 169 s each on 8 vCPUs (AMD EPYC).", "CCSD(T) of a molecule or a capped cluster in a triple-zeta basis, with MP2 in a quadruple-zeta one, in PySCF, 3 runs (19 atoms): 267 to 338 s each on 16 vCPUs (AMD EPYC)."]}